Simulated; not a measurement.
{"formula": "LaYO2(CN2)", "space_group": "P3m1", "property": "elastic stiffness", "method": {"name": "r²SCAN, from the stresses under strains of about 1% with the atoms relaxed, at 0 K", "program": "dft", "known_error": "In our tests of r²SCAN on semiconductors and insulators without moments, the bulk modulus was typically 6% from the measured one (167 crystals), and the shear modulus 4%, mostly too high (57)."}, "notes": ["The constants are the independent ones, in Voigt's notation, with x along a and y in the plane of a and b.", "The first three moduli are a polycrystal's, as Hill's means of Reuss's and Voigt's bounds, and they give the sound speeds and the Debye temperature. The hydrostatic bulk modulus is a single crystal's, in the limit of zero pressure. The minimum conductivity is Cahill's estimate of what vibrations alone would carry in the same solid fully disordered, at high temperature, and isn't the crystal's.", "An elastically stable crystal can still have unstable vibrations.", "The remaining notes are on the crystal's structure and ground state.", "The gap in r²SCAN is typically 20 to 30% too narrow, by our tests."], "caution": "Some of these results are doubtful; see the notes after them.", "values": {"bulk_modulus_GPa": 115, "shear_modulus_GPa": 22.1, "young_modulus_GPa": 62.4, "poisson_ratio": 0.41, "elastically_stable": true, "elastic_constants_GPa": {"C11": 166, "C12": 86.4, "C13": 82.8, "C33": 206, "C44": 7.4, "C14": -3.2}, "density_g_per_cm3": 4.65, "hydrostatic_bulk_modulus_GPa": 115, "bulk_modulus_bounds_GPa": [115, 116], "shear_modulus_bounds_GPa": [14.3, 29.9], "universal_anisotropy_index": 5.4, "bulk_over_shear_modulus": 5.21, "young_moduli_along_x_y_z_GPa": [108, 108, 152], "linear_compressibilities_along_x_y_z_per_TPa": [3.22, 3.22, 2.26], "longitudinal_sound_speed_km_per_s": 5.58, "transverse_sound_speed_km_per_s": 2.18, "mean_sound_speed_km_per_s": 2.47, "debye_temperature_K": 297, "minimum_lattice_thermal_conductivity_W_per_m_K": 0.9}, "structure": {"cell": {"a": 3.858, "c": 8.302}, "sites": [["La", "1a", 0, 0, 0], ["Y", "1b", "1/3", "2/3", 0.3595], ["C", "1c", "2/3", "1/3", 0.6724], ["O", "1a", 0, 0, 0.2935], ["O", "1b", "1/3", "2/3", 0.0881], ["N", "1c", "2/3", "1/3", 0.5246], ["N", "1c", "2/3", "1/3", 0.8205]], "relaxed_in": "r²SCAN", "starting_structure": "a calculated one from the Open Quantum Materials Database"}, "ground_state": {"method": "r²SCAN", "program": "dft", "energy_above_hull_meV_per_atom": 31, "magnetic_order": "none"}, "notes_on_the_results": {"notes": ["The crystal is so anisotropic that its polycrystal's shear modulus, and what follows from that, is only a rough guide."]}, "run_times": {"this_property": ["r²SCAN relaxation in a fixed cell for the elastic constants, 4 runs (7 atoms, 243 k-points): from 12 s to 15 s (both of those: 5 steps) on 16 vCPUs (AMD EPYC), summing to 52 s.", "r²SCAN relaxation in a fixed cell for the elastic constants (7 atoms, 243 k-points, 2 steps): 9 s on 4 vCPUs (AMD EPYC).", "Together these used 14 vCPU-minutes."]}}